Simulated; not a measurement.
{"formula": "BaMn3(BO3)4", "space_group": "R32", "property": "Bader charges", "method": {"name": "r²SCAN+U (U = 1.7 eV on Mn), with Bader's analysis of the density", "program": "our DFT code", "known_error": "In our tests on over 100 crystals, our DFT code's and VASP's mean charges of an element differed by 0.01 e in the median, and by about 0.3 e at most, in perchlorates, where our DFT code's match a calculation with all the electrons."}, "notes": ["A Bader charge is not an oxidation state: in a salt it's usually smaller, and in an alloy it also counts how the atoms share the space.", "Our own script averages the atoms' charges, and gives any maximum of the density on a bond between two like atoms of a non-metal or metalloid to those atoms.", "Electrons between the atoms, as in an electride, count as an atom's unless the density has a maximum there.", "The remaining notes are on the crystal's structure and ground state.", "r²SCAN+U can choose the wrong magnetic order, or give one to a crystal that really has none."], "caution": "The crystal's structure or ground state is in some doubt; see the notes after the results.", "values": {"mean_charges_e": {"Ba": 1.63, "Mn": 1.97, "B": 2.41, "O": -1.43}, "mean_basin_volumes_Å3": {"Ba": 20.7, "Mn": 7.7, "B": 1.6, "O": 13.2}}, "structure": {"cell": {"a": 9.583, "c": 7.875}, "sites": [["Ba", "3a", 0, 0, 0], ["Mn", "9d", 0.5516, 0, 0], ["B", "3b", 0, 0, 0.5], ["B", "9e", 0.4411, 0, 0.5], ["O", "9e", 0.5884, 0, 0.5], ["O", "9e", 0.8556, 0, 0.5], ["O", "18f", 0.0273, 0.2207, 0.207]], "relaxed_in": "r²SCAN+U (U = 1.7 eV on Mn)", "starting_structure": "a calculated one from the Alexandria database"}, "ground_state": {"method": "r²SCAN+U", "program": "our DFT code", "energy_above_hull_meV_per_atom": 94, "magnetic_order": "ferromagnetic"}, "notes_on_the_results": {"notes": ["The remaining notes are on the crystal's structure and ground state.", "The crystal comes out as a metal with its U, which suits insulators: a U favours moments, and an order of charges or orbitals that would open a gap can be missed."]}, "run_times": {"this_property": ["Our DFT code, r²SCAN+U single point with Bader charges (20 atoms, 8×8×8 k-mesh, spin-polarised): 57 s on 16 vCPUs (AMD EPYC)."]}}